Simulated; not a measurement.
{"formula": "CuScO2", "space_group": "P6_3/mmc", "property": "point defect", "of": {"defect": "interstitial Cu"}, "method": {"name": "DD-RSH-CAM supercell at one k-point, with the atoms held where r²SCAN left them after a search in PBEsol, and corrected for its size", "program": "VASP 6.6.1, with our DFT code for the band gap and the permittivities, and pydefect 0.10.1 for the correction", "known_error": "This sort of defect wasn't checked systematically, but donors' levels deeper than 0.1 eV were 0.4 eV from measured ones on average, and anion vacancies' 0.2 eV."}, "notes": ["Charges from +3 to −3 were calculated, in a supercell of 72 atoms whose images lie 9.6 Å apart. There, at one mean-value k-point, away from Γ, VASP relaxed 14 defect structures with PBEsol, and then, with r²SCAN, the best at each charge that the defect held. A relaxation stops, often at its first step in the second functional, once it is predicted to gain under 4 meV more in the first or 8 meV in the second, and that gain is counted. One that runs out of steps may have up to 50 meV left. The size correction (after Kumagai and Oba) uses a static permittivity of 8.0 to 14.7 by axis.", "The study in r²SCAN has these doubts. A charge more negative than −1 would be unusual for this defect, and isn't counted. Its last electrons may be trapped on the host's atoms beside it. Whether a charge more negative than −1 is stable isn't known, since that turns on an energy that this method can't give. The hybrid ran only on its structures, so a level beside a charge of −3 isn't settled here either.", "Where Cu has a partly filled d or f shell, its levels are less sure, since its structures and spins are r²SCAN's, and a hybrid too can misplace such a shell.", "Each charge's spin was chosen in PBEsol, at a k-point that splits degenerate levels, so a higher one may be the true one. Only its likeliest places were calculated, so a lower one may have been missed. Only the nearest neighbours are listed, so longer bonds may be left out.", "The remaining notes are on the crystal's structure and ground state.", "r²SCAN binds monovalent Cu in oxides too weakly against divalent Cu and the metal, by about 0.1 eV for each Cu atom in our test against measurement. So it makes Cu₂O unstable against CuO and Cu, though the real one is stable.", "r²SCAN puts Cu's and Ag's filled d levels too high, so such a compound's gap is typically 0.8 to 1.5 eV too narrow, and can close."], "values": {"host_band_gap_eV": 4.68, "stable_charges": null, "transition_levels": [{"charges": "+1/-1", "above_valence_band_eV": null, "below_conduction_band_eV": null}]}, "structure": {"cell": {"a": 3.216, "c": 11.351}, "sites": [["Cu", "2c", "1/3", "2/3", 0.25], ["Sc", "2a", 0, 0, 0], ["O", "4f", "1/3", "2/3", 0.0895]], "relaxed_in": "r²SCAN", "starting_structure": "a measured one from the Crystallography Open Database"}, "ground_state": {"method": "r²SCAN", "program": "our DFT code", "energy_above_hull_meV_per_atom": 12, "magnetic_order": "none"}, "notes_on_the_results": {"notes": ["VASP then ran DD-RSH-CAM on four of the defect's structures and on the perfect cell, with the atoms held. Those are the states that were stable in r²SCAN or might become so, and the hybrid hasn't tested any other charge. The valence-band top is the perfect cell's highest level, moved by r²SCAN's step from its k-point to the true top, and the gap of 4.7 eV is DD-RSH-CAM's by our DFT code. DD-RSH-CAM's share of exact exchange falls from 100% at short range to 18% at long range, which is the inverse of the crystal's electronic permittivity, and is half way between at 0.3 Å. In our tests DD-RSH-CAM gives Cu₂O its measured gap, but makes those of CuCl, CuBr and CuI 0.5 to 0.8 eV too wide.", "As the Fermi level rises through the gap, the defect's charge seems to go from +1 to −1, then −2, then −3. (+1/−1) isn't settled: at a charge of 0, the search for a trapped electron found only one that has at most a quarter of its orbital on any one atom, and whose depth this method can't give. Such a carrier can still be a small polaron that one atom shares with its neighbours. By r²SCAN or r²SCAN+rVV10, with the self-interaction taken out, most that we examined had over two thirds of their orbital on seven atoms. Whatever that state's energy, the charges +1 and −1 cross 3.55 eV above the valence-band top and 1.12 eV below the conduction-band bottom, so the donor level is at least that deep. The charge of −1 may not be stable at all, since the state at a charge of 0 may lie lower. (−1/−2) isn't settled, and came out 3.79 eV above the valence-band top and 0.89 eV below the conduction-band bottom. (−2/−3) isn't settled, and came out 4.18 eV above the valence-band top and 0.50 eV below the conduction-band bottom.", "Counting from the valence-band top, the study from r²SCAN's energies, in HSE06's gap of 3.7 eV, has (+1/−1) unsettled at 2.62 eV; (−1/−3) at 3.08 eV. That puts (−1/−3) 0.58 eV below HSE06's conduction-band bottom. Not all of that study's levels are settled.", "At a charge of +1, it has 3 O at 2.13 Å and 3 Cu at 2.34 Å. At a charge of −1, it has 2 O at 2.08 to 2.11 Å and 3 Cu at 2.29 to 2.40 Å, and one Cu atom has moved 1.0 Å away from it. At a charge of −2, with one unpaired electron and 54% of the atoms' spin on two Cu, it has 1 O at 2.01 Å and 2 Cu at 2.28 to 2.33 Å, and 2 Cu atoms have moved 0.7 to 1.0 Å off their sites. At a charge of −3, it has 1 O at 2.08 Å and 4 Cu at 2.27 to 2.44 Å, and 2 Cu atoms have moved 0.9 Å off their sites."]}, "run_times": {"this_property": ["Our DFT code, r²SCAN DFPT permittivity and Born charges with their ground state (8 atoms, 243 k-points, further k-points of its own for the field's response): 7 s on 16 vCPUs (AMD EPYC).", "Our DFT code, RPA@r²SCAN dielectric matrix at one q-point with its ground state (8 atoms, 9 k-points, 913 empty bands, 150 eV screening cutoff): 10 s on 16 vCPUs (AMD EPYC).", "Our DFT code, DD-RSH-CAM single point (8 atoms, 98 k-points): 22 s on 16 vCPUs (AMD EPYC).", "Our DFT code, DD-RSH-CAM's screened stand-in single point with band energies (8 atoms, 98 k-points, bands at 4 k-points): 32 s on 16 vCPUs (AMD EPYC).", "Our DFT code, r²SCAN single point (8 atoms, 98 k-points): 5 s on 4 vCPUs (AMD EPYC).", "Our DFT code, HSE06 single point with band energies (8 atoms, 98 k-points, bands at 4 k-points): 30 s on 16 vCPUs (AMD EPYC).", "Our DFT code, r²SCAN single point with band energies (8 atoms, 243 k-points, bands at 4 k-points): 5 s on 4 vCPUs (AMD EPYC).", "Our DFT code, r²SCAN DFPT Γ-point phonons, permittivity and Born charges with their ground state (8 atoms, 243 k-points, further k-points of its own for the field's response): 18 s on 16 vCPUs (AMD EPYC).", "pydefect, finite-size charge corrections, 25 runs: 2 to 4 s each on 4 vCPUs, summing to 62 s.", "Its runs, timed or not, include those on the perfect crystal, and the semilocal search for the defect's structures."]}}